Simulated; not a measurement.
{"formula": "AlCrS3", "space_group": "Cmc2_1", "property": "one free layer's structure and bands, and the energy to peel it off the crystal", "method": {"name": "r²SCAN+rVV10, with HSE06 for the gap that is marked so", "program": "dft", "known_error": "Layers with moments or a Hubbard U are all but untested against measurement, and in our tests of r²SCAN+rVV10 on others its exfoliation energies lay within the wide scatter of measurements for three crystals and 35% under the one measurement for a fourth, the gaps of 11 monolayers were on average a fifth narrower than tunnelling spectra give on a substrate (which itself narrows them), and the ionisation energies of three dichalcogenides were within 0.15 eV of the usual values on a substrate, so that with the narrow gaps their affinities came out 0.4 to 0.6 eV too large, while wide-gap BN's ionisation energy was 1.5 eV too small. Those tests were all without HSE06."}, "notes": ["X lies along the layer's a, and Y along its b.", "The layer's values leave out spin–orbit coupling.", "The free layer keeps the order of spins that it has within the crystal, and no other was tried.", "The shortest contact between the crystal's layers is S–S.", "The layer was relaxed with about 14 Å of vacuum between its images, keeping its symmetry, and wasn't tested for distortions or unstable vibrations. Its cell is converged to about 0.3% by its stress, with any steps made between relaxations in fixed cells.", "The space group and the ground state are the bulk crystal's, as are the sizes of the errors in the later notes, though their warnings about the method hold for the layer too.", "The remaining notes are on the crystal's structure and ground state.", "Without a U, the gap in r²SCAN+rVV10 of a compound with moments on an open d shell can be several times too narrow.", "r²SCAN+rVV10 can choose the wrong magnetic order, or give one to a crystal that really has none."], "caution": "Some of these results are doubtful; see the notes after them.", "values": {"exfoliation_energy_meV_per_Å2": 18.7, "exfoliation_energy_meV_per_atom": 39, "layer_band_gap_eV": 1.68, "layer_gap_is_direct": null, "layer_least_direct_gap_within_one_spin_eV": 1.72, "layer_least_direct_gap_at": "a point 0.7 of the way from Γ to X", "layer_band_gap_hse06_eV": 2.31, "layer_ionisation_energy_eV": 6.75, "layer_electron_affinity_eV": 5.07, "layer_magnetic_order": "ferromagnetic", "layer_net_moment_μB_per_formula_unit": 3.0, "layer_thickness_between_outermost_nuclei_Å": 6.71, "layer_strain_when_freed_percent": {"least": -0.2, "greatest": 0.0}, "layer_spacing_in_the_crystal_Å": 9.2, "shortest_contact_between_layers_Å": 3.76}, "structure": {"free_layer": {"layer_group_in_its_standard_setting": "pm2_1n", "cell": {"a": 3.589, "b": 5.835, "gamma": 90.0}, "columns": ["element", "x", "y", "height_Å", "moment_within_its_sphere_μB"], "atoms": [["Al", 0.5, 0.534, -2.409, 0.02], ["Al", 0.0, 0.034, 2.409, 0.02], ["Cr", 0.0, 0.9663, -1.447, 2.76], ["Cr", 0.5, 0.4663, 1.447, 2.76], ["S", 0.0, 0.6987, -3.356, -0.03], ["S", 0.5, 0.1569, -2.566, -0.04], ["S", 0.5, 0.7333, -0.445, -0.05], ["S", 0.0, 0.2333, 0.445, -0.05], ["S", 0.0, 0.6569, 2.566, -0.04], ["S", 0.5, 0.1987, 3.356, -0.03]], "relaxed_in": "r²SCAN+rVV10"}, "bulk_crystal": {"cell": {"a": 3.596, "b": 18.402, "c": 5.832}, "sites": [["Al", "4a", 0, 0.1182, 0], ["Cr", "4a", 0, 0.3282, 0.0683], ["S", "4a", 0, 0.1111, 0.3778], ["S", "4a", 0, 0.2253, 0.8021], ["S", "4a", 0, 0.4324, 0.3334]], "relaxed_in": "r²SCAN+rVV10", "starting_structure": "a calculated one from the Alexandria database"}}, "ground_state": {"method": "r²SCAN+rVV10", "program": "dft", "energy_above_hull_meV_per_atom": 13, "magnetic_order": "ferromagnetic"}, "notes_on_the_results": {"notes": ["The layer's gap comes out indirect, with its valence top at Γ and its conduction bottom at a point 0.7 of the way from Γ to X, but by under 0.1 eV, too little for the method to settle.", "In HSE06, by the DFT code, at the same positions and without spin–orbit coupling, the layer's gap is 2.31 eV. The crystal's gap in HSE06 is 2.11 eV.", "The remaining notes are on the crystal's structure and ground state.", "The crystal lies 13 meV per atom above another structure of this formula, one built by analogy with a form of GaCrSe₃, in space group Pnma."]}, "run_times": {"this_property": ["r²SCAN+rVV10 single point, 8 runs (10 atoms, spin-polarised): from 20 s to 27 s (both of those: 84 k-points) on 4 vCPUs (AMD EPYC), summing to 3.0 min.", "r²SCAN+rVV10 relaxation in a fixed cell, 4 runs (10 atoms, 28 k-points, spin-polarised, cell with vacuum): from 13 s to 15 s (both of those: 4 steps) on 16 vCPUs (AMD EPYC), summing to 56 s.", "r²SCAN+rVV10 single point with band energies, 3 runs (10 atoms, 28 k-points, spin-polarised, cell with vacuum): from 15 s (bands at 18 k-points) to 21 s (bands at 60 k-points) on 16 vCPUs (AMD EPYC), summing to 54 s.", "HSE06 single point with band energies, 2 runs (10 atoms, spin-polarised): 28 s (36 k-points, bands at 5 k-points) and 46 s (18 k-points, bands at 7 k-points, cell with vacuum) on 16 vCPUs (AMD EPYC).", "Together these used 61 vCPU-minutes."]}}